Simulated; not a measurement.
{"formula": "CaPtAs2", "space_group": "P2/m", "property": "relaxed structure and formation energy", "method": {"name": "r²SCAN", "program": "our DFT code", "known_error": "On compounds other than oxides and halides in our tests, it missed measured formation enthalpies by 0.06 eV per atom and volumes by 1.6% on average. Its competing phases and elements may have used any of our builds. Put on one zero, their energies agreed within 0.13 meV per atom in nine of ten, but about one magnetic run in fifty ended in another state."}, "notes": ["A learned potential took the relaxation's first steps, and DFT finished it. No distortion of lower symmetry was looked for, except any that an order of spins or orbitals brings, so the crystal may be unstable against one.", "The values with spin–orbit coupling rest on a further run, with no atom moved. All the others leave it out. In our tests on six compounds, our DFT code and VASP differed by 0.01 eV per atom on average in the coupling's effect on the formation energy.", "The hull is built from a list of measured and predicted phases of these elements, in the same method. Most of those were relaxed by a learned potential and then loosely by DFT, which in a few left the potential's cell as it was.", "In our tests the cohesive energies of 22 transition metals missed by 0.4 eV per atom on average, and a compound carries its elements' errors in proportion.", "The states at the Fermi level are averaged over about 0.1 eV.", "The formation energy is relative to fcc Ca, fcc Pt and black As (not its usual form)."], "values": {"formation_energy_eV_per_atom": -0.899, "energy_above_hull_meV_per_atom": 77, "cohesive_energy_eV_per_atom": 4.28, "band_gap_eV": 0.0, "states_at_fermi_level_per_eV_per_atom": 0.1, "unenhanced_sommerfeld_coefficient_mJ_per_K2_per_mol_of_atoms": 0.23, "density_g_per_cm3": 7.34, "volume_Å3_per_atom": 21.77, "magnetic_order": "none", "formation_energy_with_spin_orbit_eV_per_atom": -0.883, "band_gap_with_spin_orbit_eV": 0.0, "states_at_fermi_level_with_spin_orbit_per_eV_per_atom": 0.1, "dimensions_of_bonding": 3, "is_polar": false, "nearest_neighbours_Å": {"Pt–As": 2.49, "Ca–As": 2.94}, "neighbours": {"Ca": "4 As at 2.94 Å and 2 Pt at 3.03 Å [4 more As at 3.66 Å]", "Pt": "4 As at 2.49 Å and 2 Ca at 3.03 Å [PtAs₄ square, angles 74 to 106°]", "As": "2 Pt at 2.49 Å, 1 As at 2.52 Å and 2 Ca at 2.94 Å"}, "shortest_distances_of_other_pairs_Å": {"Ca–Ca": 3.98, "Pt–Pt": 3.98}, "lowest_mixture_of_other_formulas": [{"formula": "PtAs2", "space_group": "Pa-3", "share_of_atoms": 0.375, "formation_energy_eV_per_atom": -0.592, "structure_is_from": "the Materials Project"}, {"formula": "CaPtAs", "space_group": "I4_1md", "share_of_atoms": 0.375, "formation_energy_eV_per_atom": -1.153, "structure_is_from": "Alexandria"}, {"formula": "CaAs", "space_group": "P-62m", "share_of_atoms": 0.25, "formation_energy_eV_per_atom": -1.288, "structure_is_from": "the Materials Project"}], "energy_above_that_mixture_meV_per_atom": 77}, "structure": {"cell": {"a": 4.747, "b": 3.977, "c": 4.681, "beta": 99.86}, "sites": [["Ca", "1a", 0, 0, 0], ["Pt", "1g", 0.5, 0, 0.5], ["As", "2n", 0.2463, 0.5, 0.6507]], "relaxed_in": "r²SCAN", "before_relaxation": {"source": "a calculated one from the Alexandria database", "space_group": "P2/m", "cell": {"a": 4.72, "b": 4.026, "c": 4.741, "beta": 100.14}, "sites": [["Ca", "1a", 0, 0, 0], ["Pt", "1g", 0.5, 0, 0.5], ["As", "2n", 0.2498, 0.5, 0.6568]]}}, "notes_on_the_results": {"notes": ["Through its 4 As, Ca shares edges with 2 Ca and 2 Pt, and corners with 4 Pt. Through its 4 As, Pt shares edges with 2 Ca and 2 Pt, and corners with 4 Ca.", "Another structure of this formula, one built by analogy with a form of BaPtAs₂, in space group Cmcm, lies 71 meV per atom above the crystal.", "No moments survive from a start with parallel spins.", "Its electrons could fill whole bands, but these overlap the next by at least 1.35 eV."]}, "run_times": {"relaxation_and_ground_state": ["The learned potential PET-MAD, first guess at the structure, which DFT may not use (4 atoms): 11 s on 4 vCPUs (AMD EPYC).", "Our DFT code, r²SCAN single point, 3 runs (4 atoms): from 5 s (96 k-points, spin-polarised) to 11 s (360 k-points, spin-polarised, light settings) on 4 vCPUs (Intel Xeon), summing to 24 s.", "Our DFT code, r²SCAN relaxation (4 atoms, 420 k-points, 7 steps): 14 s on 4 vCPUs (Intel Xeon).", "Our DFT code, r²SCAN relaxation (4 atoms, 2,420 k-points, 7 steps): 70 s on 16 vCPUs (Intel Xeon).", "Our DFT code, r²SCAN single point with band energies (4 atoms, 490 k-points, bands at 686 k-points): 15 s on 16 vCPUs (Intel Xeon).", "Our DFT code, r²SCAN single point with density of states (4 atoms, 1,664 k-points): 13 s on 16 vCPUs (Intel Xeon).", "Our DFT code, r²SCAN+SOC single point with density of states (4 atoms, 1,664 k-points): 35 s on 16 vCPUs (Intel Xeon).", "Together these used 39 vCPU-minutes."]}}